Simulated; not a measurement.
{"formula": "Hf3Zn2Ga2", "space_group": "Immm", "property": "electric field gradients and quadrupole couplings", "method": {"name": "r²SCAN", "program": "dft", "known_error": "In our tests on 74 crystals, 83 quadrupole couplings of various elements lay typically 10% from the measured ones, and within 25% four times in five, though small ones can be far off."}, "notes": ["The gradients are for atoms at rest. Vzz is the tensor's principal value of largest size. A coupling is the size of eQVzz/h, for the isotope's tabulated quadrupole moment Q (Stone, IAEA, INDC(NDS)-0833, 2021). A site's number counts its element's sites in the structure's order.", "Spin–orbit coupling is left out, which can move the gradients at and beside Hf. In our tests it moved some heavy elements' by next to nothing, and Bi's in Bi₂Se₃ by over half."], "caution": "Some of these results are doubtful; see the notes after them.", "structure": {"cell": {"a": 3.27, "b": 4.133, "c": 18.115}, "sites": [["Hf", "2a", 0, 0, 0], ["Hf", "4j", 0.5, 0, 0.2998], ["Zn", "4i", 0, 0, 0.4339], ["Ga", "4j", 0.5, 0, 0.1412]], "relaxed_in": "r²SCAN", "starting_structure": "a calculated one from the Alexandria database"}, "values": {"sites": {"Hf1": {"Vzz_1e21_V_per_m2": -23.8, "asymmetry": 0.36, "isotope": "177Hf", "quadrupole_coupling_size_MHz": 1942, "highest_NQR_line_MHz": 411}, "Hf2": {"Vzz_1e21_V_per_m2": -19.0, "asymmetry": 0.3, "isotope": "177Hf", "quadrupole_coupling_size_MHz": 1552, "highest_NQR_line_MHz": 330}, "Zn": {"Vzz_1e21_V_per_m2": 3.28, "asymmetry": 0.35, "isotope": "67Zn", "quadrupole_coupling_size_MHz": 9.68, "highest_NQR_line_MHz": 2.84}, "Ga": {"Vzz_1e21_V_per_m2": 7.23, "asymmetry": 0.04, "Vzz_axis": "along a", "isotope": "69Ga", "quadrupole_coupling_size_MHz": 29.9, "highest_NQR_line_MHz": 15.0}}}, "ground_state": {"method": "r²SCAN", "program": "dft", "energy_above_hull_meV_per_atom": 36, "magnetic_order": "none"}, "notes_on_the_results": {"notes": ["By Löwdin's projections, Ga's p orbital along the axis of Vzz holds 0.80 electrons, and the two across it 1.01 each on average. These counts move charge from anions to cations, so they compare only between sites with like neighbours, and to about 0.03 electron. In our tests such counts followed large changes of a gradient, but not always those of about 10%.", "At Hf1, Hf2 and Zn, a coarser mesh of k-points may change the gradient by up to a quarter, or by 0.04 × 10²¹ V/m² where it is small."]}, "run_times": {"this_property": ["r²SCAN single point with electric field gradients, 2 runs (7 atoms): 22 s (1,600 k-points) and 37 s (3,840 k-points) on 16 vCPUs (AMD EPYC).", "r²SCAN single point (7 atoms, 720 k-points): 44 s on 4 vCPUs (AMD EPYC).", "Together these used 19 vCPU-minutes."]}}